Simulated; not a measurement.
{"formula": "IrAl2", "space_group": "Cmcm", "property": "Mössbauer parameters", "of": {"nucleus": "193Ir"}, "method": {"name": "r²SCAN", "program": "dft", "known_error": "These runs use's own PAW data, which differ from the ground state's."}, "notes": ["Spin–orbit coupling is left out, which can move the gradients at and beside Ir. In our tests it moved some heavy elements' by next to nothing, and Bi's in Bi₂Se₃ by over half.", "Where the asymmetry is near 1, the signs and Vzz's axis say little."], "structure": {"cell": {"a": 3.926, "b": 12.952, "c": 10.687}, "sites": [["Ir", "4c", 0, 0.1453, 0.25], ["Ir", "8f", 0, 0.3589, 0.1215], ["Al", "4c", 0, 0.761, 0.25], ["Al", "4c", 0, 0.957, 0.25], ["Al", "8f", 0, 0.1793, 0.0149], ["Al", "8f", 0, 0.441, 0.6075]], "relaxed_in": "r²SCAN", "starting_structure": "a guess, made by putting other elements into another crystal's structure, and relaxing or resizing it with learned potentials"}, "values": {"sites": {"Ir1": {"isomer_shift_mm_per_s": 0.73, "quadrupole_splitting_mm_per_s": -1.68, "Vzz_1e21_V_per_m2": -9.76, "asymmetry": 0.85, "Vzz_axis": "along c (towards a neighbouring Al)"}, "Ir2": {"isomer_shift_mm_per_s": 0.57, "quadrupole_splitting_mm_per_s": -3.9, "Vzz_1e21_V_per_m2": -24.1, "asymmetry": 0.55, "Vzz_axis": "at 52° to its shortest bond (to Al)"}}, "mean_isomer_shift_mm_per_s": 0.62}, "ground_state": {"method": "r²SCAN", "program": "dft", "energy_above_hull_meV_per_atom": 0, "magnetic_order": "none"}, "notes_on_the_results": {"notes": ["The parameters are for atoms at rest. Velocities are for the γ ray of 73 keV. The splitting has the sign of eQVzz, for the ground level's tabulated quadrupole moment Q of +751 mb (Stone, IAEA, INDC(NDS)-0833, 2021). A site's number counts its element's sites in the structure's order.", "By Löwdin's projections in the DFT code, Ir1's d orbitals hold 8.20 electrons, and dxy + dx²−y² − (dxz + dyz)/2 − dz² is +0.06, with z along the axis of Vzz; Ir2's d orbitals hold 8.17 electrons, and dxy + dx²−y² − (dxz + dyz)/2 − dz² is +0.06, with z along the axis of Vzz. These counts move charge from anions to cations, so they compare only between sites with like neighbours, and to about 0.03 electron. A positive imbalance makes Vzz more positive, but uneven p orbitals, which aren't counted, often outweigh it.", "The isomer shift is against Ir metal, from the density at the nucleus by a straight line that is fitted to the measured shifts of 7 sites. So few sites make the known error itself unsure, and five of them are complex ions, which we calculated in salts of our own choice."]}, "run_times": {"this_property": ["r²SCAN single point with electric field gradients (18 atoms, 800 k-points): 66 s on 4 vCPUs (Intel Xeon).", "r²SCAN single point with electric field gradients on a coarser k-mesh as a check (18 atoms, 432 k-points): 80 s on 4 vCPUs (Intel Xeon).", "r²SCAN single point (18 atoms, 432 k-points): 12 s on 16 vCPUs (AMD EPYC).", "Together these used 13 vCPU-minutes."]}}